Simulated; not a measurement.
{"formula": "Mn4AuGeC2", "space_group": "P-6m2", "property": "plasma frequency and Fermi velocity", "method": {"name": "r²SCAN", "program": "The DFT code and BoltzTraP2 26.3.1", "known_error": "In our tests on 28 metals, its plasma frequencies missed the measured ones by 13% in the median and were mostly too high, most of all in the magnets Fe and FeSn, at 1.7 and 2.6 times the measured."}, "notes": ["BoltzTraP2 interpolated the bands from 736 irreducible k-points. The sums over the Fermi surface are at 300 K, without spin–orbit coupling. The plasma frequency is Drude's, unscreened. All electrons are taken to have one mean free path λ, which isn't calculated. Correlations that make electrons heavier are left out.", "These are the figures of the magnetic order that is given, and can change much with that order.", "The remaining notes are on the crystal's structure and ground state.", "r²SCAN can give a metal moments that are too large, or that the real one lacks, and can choose the wrong order."], "caution": "The crystal's structure or ground state is in some doubt; see the notes after the results.", "values": {"plasma_frequency_eV": 2.18, "rms_fermi_velocity_1e5_m_per_s": 2.1, "resistivity_times_mean_free_path_1e-16_ohm_m2": 26.6, "lowest_plasma_frequency_eV": 1.53, "highest_plasma_frequency_eV": 2.44, "resistivity_times_mean_free_path_along_best_axis_1e-16_ohm_m2": 21.9, "resistivity_times_mean_free_path_along_worst_axis_1e-16_ohm_m2": 46.2}, "structure": {"cell": {"a": 2.92, "c": 12.66}, "sites": [["Mn", "2g", 0, 0, 0.344], ["Mn", "2h", "1/3", "2/3", 0.1744], ["Au", "1a", 0, 0, 0], ["Ge", "1d", "1/3", "2/3", 0.5], ["C", "2i", "2/3", "1/3", 0.2577]], "relaxed_in": "r²SCAN", "starting_structure": "a calculated one from the Open Quantum Materials Database"}, "ground_state": {"method": "r²SCAN", "program": "dft", "energy_above_hull_meV_per_atom": 125, "magnetic_order": "antiferromagnetic", "kind_of_order_is_decided_in_this_method": false}, "notes_on_the_results": {"notes": ["The plasma frequency is 2.44 eV in the ab plane and 1.53 along c, with a root mean square of 2.18. On their own k-mesh, these sums have 0.48 states per eV and atom at the Fermi level.", "The resistivity times λ is 21.9 × 10⁻¹⁶ Ω m² in the ab plane and 46.2 along c, with a harmonic mean of 26.6.", "The remaining notes are on the crystal's structure and ground state.", "The magnetic order is undecided, since the lowest states are too close to rank with confidence."]}, "run_times": {"this_property": ["r²SCAN single point with band energies, 8 runs (16 atoms, 578 k-points, spin-polarised): from 30 s (bands at 60 k-points) to 88 s (bands at 320 k-points) on 16 vCPUs, summing to 9.4 min.", "BoltzTraP2, band interpolation and Boltzmann transport, 4 runs (16 atoms, 16 bands): from 6 s (60 irreducible k-points) to 14 s (736 irreducible k-points) on 4 vCPUs (AMD EPYC), summing to 34 s.", "Together these used 2.5 vCPU-hours."]}}